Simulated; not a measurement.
{"formula": "Sc2CoRh", "space_group": "Fm-3m", "property": "orbital make-up of the electronic states", "method": {"name": "r²SCAN, with Löwdin's projections of the states", "program": "our DFT code", "known_error": "In our tests on 61 crystals, our DFT code and VASP agreed within 0.05 eV on a centre and 1 point on a share nine times in ten, but another choice of orbitals often changes a share by 10 to 60% of itself, and typically moves a centre by 0.1 eV, or by 0.3 for an early metal's d and 0.7 for a metal's p."}, "notes": ["Our DFT code projects the states on free atoms' orbitals, made orthogonal by Löwdin's method, and our own script averages over energy, so counts and shares are approximate.", "A shell's centre is the mean energy of the middle 80% of its filled states, over all its element's atoms, and its marks are the means around their 10% and 90% points. Its count includes its share of the bonds, so a formally empty shell has one too.", "Energies are from the Fermi level, and states are counted down to −12 eV, or −17 for Sc 3d. A shell may have gaps between its marks, so its centre is a mean and needn't be a level. Weight in a distant band can pull a mark far out, and the centre too.", "Densities of states are of both spins, and are converged to about 5%, except beside narrow peaks and in dips. Those at the Fermi level are averaged over about 0.1 eV, so beside a steep edge they take in its tail.", "The rest of the states lies in shells that aren't named, such as most elements' outer s, or in no orbital, as between the atoms. Most metals' empty p shells aren't projected on, so their neighbours' counts and shares take in part of that weight.", "The d shell of Sc is wide enough to take in part of the neighbours' states, so its weight in the filled states and at the Fermi level can be too high.", "The remaining notes are on the crystal's structure and ground state.", "r²SCAN puts the magnetic metals Cr, Fe and Co too low in energy beside many of their compounds, so one that has been made can seem unstable, most of all where that element is among its competing phases.", "r²SCAN can give a metal moments that are too large, or that the real one lacks, and can choose the wrong order."], "caution": "The crystal's structure or ground state is in some doubt; see the notes after the results.", "structure": {"cell": {"a": 6.366}, "sites": [["Sc", "8c", 0.25, 0.25, 0.25], ["Co", "4a", 0, 0, 0], ["Rh", "4b", 0.5, 0.5, 0.5]], "relaxed_in": "r²SCAN", "starting_structure": "a calculated one from the Alexandria database"}, "values": {"filled_shells": {"Sc 3d": {"electrons_per_atom": 1.9, "centre_eV": -2.09, "lower_mark_eV": -3.7, "upper_mark_eV": -0.6}, "Co 3d": {"electrons_per_atom": 7.9, "centre_eV": -1.72, "lower_mark_eV": -3.1, "upper_mark_eV": -0.9}, "Rh 4d": {"electrons_per_atom": 8.4, "centre_eV": -2.83, "lower_mark_eV": -3.7, "upper_mark_eV": -1.6}}, "states_at_the_fermi_level_per_eV_per_atom": 0.27, "mean_states_per_eV_per_atom_in_ranges_from_the_fermi_level": {"−1.5 to 0 eV": 1.03, "−0.3 to 0 eV": 0.25, "0 to 0.3 eV": 0.31, "0 to 1.5 eV": 0.6}, "shares_at_the_fermi_level_percent": {"Sc 3d": 39, "Rh 4d": 14, "Co 3d": 10, "the rest": 37}, "states_at_the_fermi_level_per_eV_per_atom_of_its_element": {"Sc 3d": 0.21, "Co 3d": 0.11, "Rh 4d": 0.15}}, "ground_state": {"method": "r²SCAN", "program": "our DFT code", "energy_above_hull_meV_per_atom": 10, "magnetic_order": "antiferromagnetic"}, "notes_on_the_results": {"notes": ["Within 1.5 eV of the Fermi level the density of states, per eV and atom and averaged over about 0.1 eV, is highest (2.24) at −1.15 eV. It stays above half of that from −1.33 to −0.68 eV. Within 1.5 eV of the Fermi level it is lowest (0.24) at −0.15 eV.", "The remaining notes are on the crystal's structure and ground state.", "The crystal lies 10 meV per atom above another structure of this formula, one from Alexandria in space group P4/mmm.", "In its magnetic order, a distortion strains the crystal by up to 0.4%, which is averaged out in the structure that is given."]}, "run_times": {"this_property": ["Our DFT code, r²SCAN single point with density of states (8 atoms, 384 k-points, 2,475-point k-mesh for the density of states, spin-polarised): 39 s on 16 vCPUs (AMD EPYC)."]}}